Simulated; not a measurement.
{"material": "amorphous SiO₂/largely crystalline HfO₂ with an oxide layer of 75% Sn and 25% Nb", "family": "dipole layers between amorphous silica and largely crystalline hafnia", "design": {"dopant": "Sn", "codopant": "Nb", "share": 25}, "added_cations_1e14_per_cm2": {"Nb": 1.81, "Sn": 5.44}, "method": "Learned potentials made this structure. NEP89 quenched the two films, and PET-MAD relaxed them, and then, with every mass set to 25 u, melted the middle of the stack at 5000 K, held it at 3200 K for 4.5 ps, cooled it to 1400 K in 9 ps and then to 100 K, and relaxed it. r²SCAN at 500 eV (PAW, Γ point, dipole correction) then relaxed it for up to 12 steps, towards 0.12 eV/Å. Atoms tagged 0 stayed where the potentials put them, and those tagged 2 moved as one body. The undoped stacks' and crystalline oxides' values were calculated beforehand in the DFT code, with the same PAW files. A threshold shift is the vacuum step of a blank, which is the same stack with a layer of HfO₂, less this stack's.", "check_against_measurements": "This method missed its check: for six elements, differences between mean shifts were 0.32 V off, where 0.25 was allowed and predicting no change gives 0.44. That supports a large change's direction, and not its size. The other quantities are unchecked. No measured shift was compared for Nb. No measured shift was compared for Sn.", "limits": "There is no silicon channel, gate metal or fixed charge, and the layer was put at the interface by hand. The potentials have no explicit long-range electrostatics. PET-MAD's energies favour large dipoles more than r²SCAN's do, so it probably exaggerates differences between layers. The slab's free faces can set its gap. The melt's height is fixed by an assumed volume for each oxide, which the added thickness mostly repeats.", "note": "This is one small glass. Its step scatters from glass to glass by 0.6 to 1.2 V, depending on the layer, so only the mean of many is a prediction. A state's shares are as the DFT code divides it among the atoms, and another division would give other shares.", "zero_of_the_shifts": "The blank only adds HfO₂ to HfO₂, which should shift nothing, yet its vacuum step lies 0.26 ± 0.05 V from that of the stack with no layer, for an unknown cause. So the zero of these shifts is unsure by about that much, and those from the blank were mostly more negative than the measured ones. This layer's mean shift is negative from the blank and positive from the stack with no layer, so the calculation doesn't show which way it moves a threshold.", "threshold_shift_of_all_cells_V": {"mean": -0.129, "standard_error": 0.076, "cells": 112, "mean_from_the_stack_with_no_layer": 0.129}, "r2SCAN": {"vacuum_step_hafnia_less_silica_eV": -2.428, "slab_gap_eV": 3.143, "highest_filled_state_shares": {"O": 0.91, "Si": 0.0, "Hf": 0.0, "Sn": 0.06, "Nb": 0.02}, "lowest_empty_state_shares": {"O": 0.48, "Si": 0.01, "Hf": 0.15, "Sn": 0.21, "Nb": 0.15}, "threshold_shift_V": 1.138, "largest_force_left_eV_per_angstrom": 0.092, "dopants": {"Nb": {"effective_coordination_number": 5.18, "oxygen_bond_angstrom": 1.969, "share_of_its_oxygens_on_Si": 0.18, "share_of_its_oxygens_on_Hf": 0.36}, "Sn": {"effective_coordination_number": 4.21, "oxygen_bond_angstrom": 2.012, "share_of_its_oxygens_on_Si": 0.45, "share_of_its_oxygens_on_Hf": 0.36}}, "Si_O_Si_bridges": 42, "oxygens_on_one_Si": 12, "O_O_bonds": 1}, "structure_from_the_learned_potentials": {"cell_angstrom": [10.5, 10.5, 30.0], "elements": "O Si O Si O O O Si Si Si Si O O O O O O O Si O O O O O O O O Si Si O O O Si Si Si Si O O O O O Si O Si Si O O Si O O O Si Si Si O O Si O O O O O O O O O O Si Si O O Si O O O Hf Hf O O O O Hf Hf O O Hf O O O Hf Hf O Hf O O O O O O Hf Hf Hf O Hf Hf O O O O O O O O O Hf Hf Hf O O O O Hf Hf O O O Hf O O Hf O Hf Hf O Hf O O O O Hf O O O O O O O O Sn O Sn Nb Sn Sn Sn O O O O O O O O O O O O Nb Sn", "tags": "0001110010001000011100110010001011000011000011100001111111001111101111101221112211222212211111211122221112111111111222212222221111212121221222221111111111111111111111111", "positions_angstrom": [[5.39, 8.342, 6.048], [2.246, 3.444, 6.132], [2.34, 6.485, 8.116], [3.608, 8.908, 11.13], [9.151, 5.094, 10.896], [5.368, 9.048, 16.286], [1.194, 2.421, 5.415], [0.856, 8.887, 6.631], [8.911, 4.022, 9.722], [4.861, 2.137, 6.747], [2.404, 6.354, 6.487], [0.125, 1.775, 7.74], [9.455, 9.569, 10.866], [1.341, 10.381, 6.193], [5.27, 7.155, 8.364], [6.27, 3.005, 6.759], [5.158, 4.375, 8.607], [3.405, 3.731, 10.328], [2.142, 1.041, 11.209], [4.126, 6.66, 14.438], [3.773, 2.955, 5.84], [7.704, 4.504, 8.643], [9.321, 0.933, 12.829], [3.759, 4.507, 12.87], [3.962, 6.274, 6.119], [1.108, 8.76, 8.228], [2.556, 8.097, 10.224], [6.443, 4.4, 7.612], [5.823, 9.786, 6.662], [7.312, 9.922, 6.073], [7.248, 0.322, 10.388], [1.628, 7.661, 5.892], [3.924, 5.034, 14.408], [7.058, 1.823, 10.951], [0.986, 2.712, 8.72], [5.941, 8.342, 9.22], [6.418, 5.698, 6.62], [5.719, 9.681, 8.291], [3.414, 0.037, 10.988], [10.172, 9.196, 13.62], [4.353, 1.982, 8.298], [0.433, 1.247, 6.236], [5.031, 0.62, 6.189], [8.786, 10.09, 6.626], [10.087, 10.113, 12.282], [5.101, 8.527, 10.602], [3.341, 8.39, 12.638], [1.553, 7.498, 9.13], [9.752, 8.802, 6.363], [9.444, 0.815, 5.774], [1.853, 4.984, 5.797], [2.712, 3.871, 11.796], [0.124, 5.764, 11.171], [3.043, 7.868, 14.145], [1.086, 0.063, 11.914], [2.417, 2.308, 12.208], [6.915, 9.475, 16.356], [5.742, 2.539, 10.39], [0.121, 3.906, 9.367], [8.699, 10.322, 8.241], [7.528, 8.331, 9.546], [0.056, 3.522, 14.45], [4.994, 4.264, 15.36], [0.417, 6.63, 9.824], [1.594, 1.692, 9.828], [2.088, 3.343, 7.731], [1.37, 4.776, 11.625], [8.297, 9.775, 9.738], [4.605, 3.126, 9.441], [8.367, 2.644, 10.385], [2.952, 9.227, 15.041], [5.295, 6.881, 6.762], [0.763, 4.118, 20.896], [7.768, 0.643, 24.581], [7.44, 9.393, 22.768], [4.811, 5.852, 20.498], [7.421, 0.537, 19.17], [3.5, 4.298, 20.371], [10.209, 0.648, 24.53], [4.912, 9.399, 22.572], [3.1, 4.64, 17.581], [1.822, 3.942, 19.058], [1.078, 4.143, 23.057], [2.517, 4.142, 24.583], [4.958, 7.648, 24.53], [8.914, 5.893, 24.157], [8.282, 2.404, 18.964], [7.768, 4.143, 24.585], [2.191, 2.393, 22.769], [9.772, 2.42, 20.499], [7.355, 7.748, 19.343], [0.565, 4.184, 17.261], [7.387, 4.276, 19.024], [6.022, 0.865, 20.722], [2.518, 0.642, 24.583], [8.798, 0.656, 20.762], [0.808, 9.386, 18.975], [8.308, 6.786, 14.67], [7.44, 2.394, 22.77], [3.663, 5.892, 24.158], [3.664, 9.392, 24.157], [6.328, 4.144, 23.058], [1.069, 5.937, 19.064], [10.023, 5.975, 20.453], [9.961, 9.404, 20.523], [2.19, 9.393, 22.768], [3.22, 2.307, 18.76], [6.03, 7.638, 20.972], [6.108, 5.975, 18.961], [8.779, 4.305, 20.514], [8.582, 9.387, 19.056], [6.066, 4.102, 20.878], [6.053, 9.368, 19.107], [3.587, 7.517, 20.259], [4.631, 2.471, 20.362], [1.077, 0.643, 23.057], [8.914, 2.394, 24.158], [10.209, 4.148, 24.527], [10.163, 2.4, 22.573], [8.785, 7.609, 20.806], [7.769, 7.643, 24.582], [1.078, 7.643, 23.055], [8.913, 9.393, 24.157], [2.518, 7.642, 24.581], [10.162, 9.402, 22.571], [10.162, 5.902, 22.571], [4.622, 9.41, 20.421], [0.838, 7.677, 20.907], [0.817, 0.586, 20.938], [2.009, 7.773, 19.018], [2.19, 5.892, 22.768], [1.968, 0.638, 19.177], [6.328, 7.643, 23.057], [3.503, 0.648, 20.607], [6.327, 0.642, 23.056], [2.438, 7.139, 17.171], [7.441, 5.892, 22.771], [10.209, 7.648, 24.528], [0.65, 2.253, 19.042], [3.663, 2.392, 24.159], [4.913, 2.399, 22.574], [4.958, 4.147, 24.53], [4.959, 0.645, 24.529], [4.912, 5.902, 22.573], [7.207, 0.32, 17.195], [5.681, 3.055, 18.546], [6.718, 1.785, 12.534], [10.421, 6.898, 16.331], [1.185, 0.8, 15.144], [8.103, 4.455, 17.001], [4.387, 3.192, 16.959], [9.457, 3.224, 16.016], [8.504, 6.408, 16.592], [3.79, 10.095, 16.63], [7.748, 1.03, 13.987], [10.105, 1.562, 16.351], [7.474, 9.8, 14.845], [7.528, 8.087, 17.108], [4.451, 1.422, 16.136], [10.32, 4.873, 14.987], [1.994, 0.447, 17.025], [10.37, 6.837, 12.296], [1.636, 7.068, 14.462], [7.93, 2.609, 15.118], [8.677, 6.194, 18.71], [2.476, 4.662, 15.09], [3.392, 9.507, 18.639], [1.543, 5.646, 16.384], [10.148, 7.282, 14.14]]}, "structure_after_r2SCAN": {"cell_angstrom": [10.5, 10.5, 30.0], "elements": "O Si O Si O O O Si Si Si Si O O O O O O O Si O O O O O O O O Si Si O O O Si Si Si Si O O O O O Si O Si Si O O Si O O O Si Si Si O O Si O O O O O O O O O O Si Si O O Si O O O Hf Hf O O O O Hf Hf O O Hf O O O Hf Hf O Hf O O O O O O Hf Hf Hf O Hf Hf O O O O O O O O O Hf Hf Hf O O O O Hf Hf O O O Hf O O Hf O Hf Hf O Hf O O O O Hf O O O O O O O O Sn O Sn Nb Sn Sn Sn O O O O O O O O O O O O Nb Sn", "tags": "0001110010001000011100110010001011000011000011100001111111001111101111101221112211222212211111211122221112111111111222212222221111212121221222221111111111111111111111111", "positions_angstrom": [[5.39, 8.342, 6.048], [2.246, 3.444, 6.132], [2.34, 6.485, 8.116], [3.606, 8.966, 11.079], [9.145, 5.104, 10.899], [5.394, 9.335, 16.282], [1.194, 2.421, 5.415], [0.856, 8.887, 6.631], [8.916, 4.032, 9.715], [4.861, 2.137, 6.747], [2.404, 6.354, 6.487], [0.125, 1.775, 7.74], [9.452, 9.681, 10.858], [1.341, 10.381, 6.193], [5.27, 7.155, 8.364], [6.27, 3.005, 6.759], [5.158, 4.375, 8.607], [3.384, 3.765, 10.291], [2.176, 1.1, 11.209], [4.128, 6.83, 14.408], [3.773, 2.955, 5.84], [7.704, 4.504, 8.643], [9.383, 1.113, 12.803], [3.768, 4.649, 12.793], [3.962, 6.274, 6.119], [1.108, 8.76, 8.228], [2.539, 8.12, 10.227], [6.443, 4.4, 7.612], [5.823, 9.786, 6.662], [7.312, 9.922, 6.073], [7.215, 0.353, 10.374], [1.628, 7.661, 5.892], [3.925, 5.206, 14.316], [7.039, 1.859, 10.919], [0.986, 2.712, 8.72], [5.941, 8.342, 9.22], [6.418, 5.698, 6.62], [5.719, 9.681, 8.291], [3.43, 0.094, 10.942], [10.119, 9.331, 13.581], [4.353, 1.982, 8.298], [0.433, 1.247, 6.236], [5.031, 0.62, 6.189], [8.786, 10.09, 6.626], [10.088, 10.252, 12.25], [5.092, 8.544, 10.59], [3.343, 8.516, 12.602], [1.553, 7.498, 9.13], [9.752, 8.802, 6.363], [9.444, 0.815, 5.774], [1.853, 4.984, 5.797], [2.721, 3.937, 11.76], [0.112, 5.784, 11.155], [3.069, 8.057, 14.111], [1.11, 0.142, 11.923], [2.472, 2.371, 12.21], [6.932, 9.785, 16.305], [5.713, 2.566, 10.392], [0.121, 3.906, 9.367], [8.699, 10.322, 8.241], [7.526, 8.353, 9.574], [0.012, 3.82, 14.301], [5.01, 4.456, 15.267], [0.399, 6.639, 9.803], [1.603, 1.724, 9.838], [2.088, 3.343, 7.731], [1.359, 4.805, 11.612], [8.276, 9.812, 9.734], [4.588, 3.135, 9.425], [8.362, 2.658, 10.376], [3.009, 9.435, 14.971], [5.295, 6.881, 6.762], [0.794, 4.506, 20.8], [7.789, 1.052, 24.482], [7.461, 9.802, 22.668], [4.837, 6.24, 20.399], [7.456, 0.929, 19.072], [3.537, 4.685, 20.256], [10.23, 1.057, 24.431], [4.932, 9.808, 22.472], [3.141, 5.002, 17.466], [1.844, 4.338, 18.952], [1.098, 4.552, 22.957], [2.538, 4.55, 24.484], [4.979, 8.056, 24.43], [8.934, 6.302, 24.057], [8.338, 2.788, 18.862], [7.789, 4.552, 24.486], [2.211, 2.802, 22.669], [9.813, 2.804, 20.398], [7.394, 8.13, 19.262], [0.582, 4.575, 17.171], [7.419, 4.641, 18.951], [6.059, 1.271, 20.633], [2.539, 1.051, 24.483], [8.829, 1.051, 20.666], [0.839, 9.771, 18.871], [8.261, 7.031, 14.615], [7.461, 2.803, 22.67], [3.683, 6.301, 24.058], [3.684, 9.8, 24.057], [6.348, 4.553, 22.958], [1.1, 6.318, 19.0], [10.05, 6.359, 20.36], [10.0, 9.798, 20.421], [2.211, 9.802, 22.669], [3.256, 2.689, 18.645], [6.054, 8.031, 20.876], [6.142, 6.353, 18.877], [8.81, 4.684, 20.438], [8.616, 9.777, 18.97], [6.096, 4.495, 20.787], [6.093, 9.761, 19.032], [3.616, 7.888, 20.149], [4.662, 2.855, 20.272], [1.098, 1.052, 22.958], [8.935, 2.802, 24.059], [10.23, 4.557, 24.428], [10.184, 2.809, 22.473], [8.818, 7.998, 20.719], [7.789, 8.052, 24.483], [1.099, 8.052, 22.955], [8.934, 9.802, 24.058], [2.538, 8.05, 24.481], [10.183, 9.811, 22.472], [10.182, 6.311, 22.472], [4.648, 9.788, 20.318], [0.868, 8.083, 20.81], [0.848, 0.986, 20.833], [2.039, 8.151, 18.909], [2.211, 6.3, 22.669], [2.001, 1.02, 19.059], [6.348, 8.052, 22.957], [3.532, 1.033, 20.498], [6.348, 1.051, 22.957], [2.457, 7.484, 17.085], [7.461, 6.301, 22.671], [10.23, 8.057, 24.428], [0.698, 2.642, 18.942], [3.684, 2.801, 24.059], [4.933, 2.808, 22.475], [4.979, 4.556, 24.43], [4.98, 1.053, 24.429], [4.932, 6.31, 22.474], [7.251, 0.652, 17.102], [5.722, 3.395, 18.467], [6.702, 1.846, 12.505], [10.421, 7.186, 16.239], [1.168, 1.112, 15.051], [8.108, 4.788, 16.924], [4.396, 3.48, 16.894], [9.457, 3.563, 15.915], [8.503, 6.735, 16.528], [3.802, 10.386, 16.52], [7.807, 1.254, 13.949], [10.166, 1.927, 16.278], [7.485, 10.035, 14.789], [7.572, 8.425, 17.069], [4.521, 1.698, 16.117], [10.328, 5.164, 14.859], [2.029, 0.786, 16.914], [10.396, 6.887, 12.265], [1.648, 7.277, 14.444], [7.957, 2.869, 15.042], [8.708, 6.548, 18.64], [2.471, 4.861, 15.001], [3.424, 9.872, 18.55], [1.601, 5.975, 16.264], [10.124, 7.426, 14.066]]}, "run_times": ["melt and quench of 2 cells with the learned potential PET-MAD, 64 runs (169 atoms): 3,264 to 5,570 s each on 4 vCPUs (AMD EPYC, Intel Xeon).", "r²SCAN relaxation, 126 runs (169 atoms): 157 to 1,310 s each on 16 vCPUs (AMD EPYC, Intel Xeon).", "HSE06 single point, 3 runs (169 atoms): 434 to 859 s each on 16 vCPUs (AMD EPYC, Intel Xeon)."]}